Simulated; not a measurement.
{"formula": "KH", "space_group": "Fm-3m", "property": "large polarons", "method": {"name": "r²SCAN, by Fröhlich's model and Feynman's solution of it, from the band masses, the Born charges and the vibrations at Γ", "program": "dft", "known_error": "In our tests on six simple semiconductors and halides, the electrons' coupling lay within 20% of the value that follows from measurements in five (listed by Devreese, arXiv:cond-mat/0004497) and was half of it in CuCl (whose measured phonon we took from memory), and holes, edges of d or f bands and compounds of Pb, Bi or Po weren't tested."}, "notes": ["Masses are in electron masses, at the polar phonons' energy from each band edge, and α is the Fröhlich coupling. The model leaves out short-range forces, which can trap a carrier whatever its α.", "The remaining notes are on the crystal's structure and ground state.", "The gap in r²SCAN is typically 20 to 30% too narrow, by our tests."], "caution": "The crystal's structure or ground state is in some doubt; see the notes after the results.", "values": {"electron_frohlich_coupling": 2.17, "electron_polaron_binding_meV": 221, "electron_polaron_mass_m_e": 0.85, "hole_frohlich_coupling": 4.58, "hole_polaron_binding_meV": 484, "hole_polaron_mass_m_e": null, "mean_longitudinal_polar_phonon_meV": 99}, "structure": {"cell": {"a": 5.658}, "sites": [["K", "4a", 0, 0, 0], ["H", "4b", 0.5, 0.5, 0.5]], "relaxed_in": "r²SCAN", "starting_structure": "a measured one from the Crystallography Open Database"}, "ground_state": {"method": "r²SCAN", "program": "dft", "energy_above_hull_meV_per_atom": 0, "magnetic_order": "none"}, "notes_on_the_results": {"notes": ["ε∞ is 2.57 and ε₀ is 7.12, and 1/ε∞ − 1/ε₀, as a mean over directions, is 0.248. The longitudinal polar modes that screen most lie at about 99 meV.", "Electrons, at L: the conductivity mass is 0.54, and α uses ⟨√m⟩² = 0.56. Summed over the polar modes, α is 2.17, and with a mean phonon of 99 meV the length √(ħ/2mω) is 8.3 Å. The polaron is bound by 221 meV, and its mass is 0.85.", "Holes, at L: the conductivity mass is 1.8, and α uses ⟨√m⟩² = 2.5. Summed over the polar modes, α is 4.58, and with a mean phonon of 99 meV the length √(ħ/2mω) is 3.9 Å. The polaron is bound by 484 meV, and its mass is 11. With the band's anisotropy, the coupling adds to the polaron's mass, to first order, as α = 7.37 would in a round band. By direction and band, the masses run from about 0.51 to 8.4 or more, so one mass stands for them only roughly. The polaron's mass counts as no value, since at so strong a coupling it rises steeply with any error in α, and the carrier may trap itself. Many carriers would lie further from the edge than the band was followed, so the conductivity mass and the polaron's mass are rough.", "Each band within 0.12 eV of an edge is calculated out to 0.4 Å⁻¹ from it, and interpolated smoothly between the calculated directions. The conductivity mass is from the carriers' mean squared speed in those bands, by Boltzmann's weights. Their kT is set to two fifths of the phonons' energy, so that a parabolic band's current would be carried at that energy.", "For the coupling and the range of masses, a band is taken as a parabola in each direction, which understates α and the polaron's mass where it flattens further out. Where it doesn't reach the phonons' energy, the parabola is fitted where it comes nearest to that, and is rough. In the coupling, a split-off band counts by its Boltzmann factor at 300 K, or is left out if it's over 0.04 eV away and flat in some direction. A polaron's mass is the conductivity mass times the factor that Feynman's whole solution gives for the ellipsoid that best fits its band.", "The remaining notes are on the crystal's structure and ground state.", "Learned potentials relaxed some other structures of this formula and put them higher, and DFT didn't calculate them, so one may still be lower."]}, "run_times": {"this_property": ["r²SCAN DFPT Γ-point phonons, permittivity and Born charges with their ground state (2 atoms, 6×6×6 k-mesh, further k-points of its own for the field's response): 10 s on 4 vCPUs (Intel Xeon).", "r²SCAN single point with band energies (2 atoms, 6×6×6 k-mesh, bands at 35 k-points): 3 s on 4 vCPUs (AMD EPYC).", "Together these used 52 vCPU-seconds."]}}